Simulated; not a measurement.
{"formula": "Na3Pb2US6", "space_group": "C2/m", "property": "altermagnetism and spin splitting", "method": {"name": "r²SCAN", "program": "dft", "known_error": "Its classing of a given order agreed with a second analysis for all 137 antiferromagnets in our tests, so it is as sure as the calculated order and structure."}, "notes": ["In the calculated order, spins are opposed in all of the U–U pairs at 6.98 Å and in none at 7.19 Å. The real crystal's pattern can be another.", "The values leave out spin–orbit coupling.", "The remaining notes are on the crystal's structure and ground state.", "A partly filled 5f shell has several states in r²SCAN, and a calculation can end in one that is up to 0.1 eV per atom above the lowest, with another gap and another ranking of the magnetic orders.", "The moments on uranium are the spins alone, without the orbital moment, which opposes the spin and is usually as large or larger. The real moments on uranium, and their order, may be quite different, or they may vanish.", "r²SCAN puts the filled 5f levels of uranium too high and the empty ones too low, so the real gap may be much wider than r²SCAN's.", "With spin–orbit coupling a gap in r²SCAN is usually too narrow, so it needn't be nearer the real one than the gap without.", "r²SCAN can choose the wrong magnetic order, or give one to a crystal that really has none."], "values": {"is_altermagnet": false, "largest_spin_moment_within_a_sphere_μB": 1.21}, "structure": {"cell": {"a": 7.187, "b": 12.453, "c": 6.976, "beta": 110.39}, "sites": [["Na", "2a", 0, 0, 0], ["Na", "4g", 0, 0.3295, 0], ["Pb", "4h", 0, 0.1661, 0.5], ["U", "2d", 0, 0.5, 0.5], ["S", "4i", 0.2771, 0, 0.7298], ["S", "8j", 0.2298, 0.3491, 0.7359]], "relaxed_in": "r²SCAN", "starting_structure": "a calculated one from the Alexandria database"}, "ground_state": {"method": "r²SCAN", "program": "dft", "energy_above_hull_meV_per_atom": 0, "magnetic_order": "antiferromagnetic"}, "notes_on_the_results": {"notes": ["It isn't an altermagnet, since a translation takes one spin's atoms to the other's, which makes the two spins' bands the same at every k-point. None of the orders that were searched is one."]}}